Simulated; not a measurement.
{"series": "Au adatoms on faces of Pt", "what_changes": "the face", "about": "These values are gathered from the members' own records, and the series may have further members that aren't given here. A pair of members is compared in the methods that have both. The methods disagree on it if two put it in opposite orders, each by more than any stated margin, and it's otherwise too close to tell if one is within that margin. Signs are counted likewise. A percentage is null where the mean size is within the margin. Agreement between methods doesn't show that they're right.", "quantities": [{"quantity": "barrier for hopping, in the easiest direction, in eV", "methods_and_checks": ["Plane-wave PAW in the DFT code. Sites and paths were searched on a learned potential that was corrected to each member's first method, and were converged in every semilocal one, while any hybrid's values are single points. A barrier for hopping is the highest saddle on the lowest route that was found from the adatom's lowest site to a copy of it, less that site's energy. On flat faces, mostly of metals, r²SCAN+rVV10's barriers have a median error of 26% against 87 measurements, which misses our mark of 20%."], "members": [{"member": "Pt(100)", "r²SCAN+rVV10": 0.666, "PBEsol": 0.727, "RPBE": 0.508}, {"member": "Pt(111)", "note": "Its own record lists a doubt.", "r²SCAN+rVV10": 0.215, "PBEsol": 0.208, "RPBE": 0.171}], "agreement": {"margin": 0.02, "all methods": {"on_each_member's_sign": {"agree": 2, "disagree": 0}, "on_each_pair's_order": {"agree": 1, "disagree": 0}}, "PBEsol against r²SCAN+rVV10": {"on_each_member's_sign": {"agree": 2, "disagree": 0}, "on_each_pair's_order": {"agree": 1, "disagree": 0}, "mean_difference": 0.027, "mean_absolute_difference_as_percent_of_the_mean_size": 7.7, "mean_absolute_difference_in_changes_between_members_as_percent_of_their_mean_size": 15.1}, "RPBE against r²SCAN+rVV10": {"on_each_member's_sign": {"agree": 2, "disagree": 0}, "on_each_pair's_order": {"agree": 1, "disagree": 0}, "mean_difference": -0.101, "mean_absolute_difference_as_percent_of_the_mean_size": 22.9, "mean_absolute_difference_in_changes_between_members_as_percent_of_their_mean_size": 25.3}}}, {"quantity": "adsorption energy, in eV", "methods_and_checks": ["Plane-wave PAW in the DFT code. Sites and paths were searched on a learned potential that was corrected to each member's first method, and were converged in every semilocal one, while any hybrid's values are single points. An adsorption energy is from the clean slab and the free atom, and is negative where the atom binds. Against 26 measured adsorption energies of metal atoms, nearly all on metals, r²SCAN+rVV10's median error is 26% (0.53 eV; always guessing the measured median gives 15%), and it binds too strongly in 21. That misses our mark of 10%."], "members": [{"member": "Pt(100)", "r²SCAN+rVV10": -4.002, "PBEsol": -3.905, "RPBE": -2.805}, {"member": "Pt(111)", "note": "Its own record lists a doubt.", "r²SCAN+rVV10": -3.359, "PBEsol": -3.222, "RPBE": -2.314}], "agreement": {"margin": 0.02, "all methods": {"on_each_member's_sign": {"agree": 2, "disagree": 0}, "on_each_pair's_order": {"agree": 1, "disagree": 0}}, "PBEsol against r²SCAN+rVV10": {"on_each_member's_sign": {"agree": 2, "disagree": 0}, "on_each_pair's_order": {"agree": 1, "disagree": 0}, "mean_difference": 0.117, "mean_absolute_difference_as_percent_of_the_mean_size": 3.2, "mean_absolute_difference_in_changes_between_members_as_percent_of_their_mean_size": 6.2}, "RPBE against r²SCAN+rVV10": {"on_each_member's_sign": {"agree": 2, "disagree": 0}, "on_each_pair's_order": {"agree": 1, "disagree": 0}, "mean_difference": 1.12, "mean_absolute_difference_as_percent_of_the_mean_size": 30.5, "mean_absolute_difference_in_changes_between_members_as_percent_of_their_mean_size": 23.6}}}]}